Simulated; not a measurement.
{"title": "Selective deposition: Hf(NMe₂)₄ [tetrakis(dimethylamido)hafnium] on a layer of the inhibitor hexyne [3-hexyne] on bare Pt(111)", "layer": {"each_molecule_binds_by": "hexyne → C₆H₉* + ½ H₂", "molecules_in_the_full_cell": 5, "molecules_per_nm2": 3.0, "note": "The layer is taken as given here, whether or not it would form and last at a process's temperature."}, "notation": "A star marks what is bound to the surface, and an inhibitor's group is written as its formula in square brackets.", "series": [{"series": "Selective deposition: Hf(NMe₂)₄ [tetrakis(dimethylamido)hafnium] on a layer of hexyne [3-hexyne] on each surface", "what_changes": "the surface"}, {"series": "Selective deposition: each precursor on a layer of hexyne [3-hexyne] on bare Pt(111)", "what_changes": "the precursor"}, {"series": "Selective deposition: Hf(NMe₂)₄ [tetrakis(dimethylamido)hafnium] on a layer of each inhibitor on bare Pt(111)", "what_changes": "the inhibitor"}], "method": {"slab": "The slab was cut from the bulk crystal, with 4 atomic layers. The lowest 2 are held at the bulk's places. Its pattern was then repeated in a wider cell. Learned potentials proposed the layer's packing. For this record DFT relaxed all but the 50 held atoms of the slab's 175 (Pt₁₀₀C₃₀H₄₅), in a periodic cell of 13.88 by 13.88 Å at 120° (1.67 nm²) that is 30 Å high. Those atoms and that height are the full layer's.", "dft": "Plane-wave PAW DFT, with a cutoff of 570 eV (around which the plane waves fade out), a 2×2 mesh of k-points shifted from Γ by 0.5 and 0.5 of a step, Gaussian smearing of 0.2 eV and a dipole correction. Each gas is one molecule in a box, at the same cutoff. Structures were converged on r²SCAN+rVV10's own forces, to 0.05 eV/Å, or at worst 0.1, unless a doubt says otherwise, by our optimiser, in which a learned potential only chooses the next point. Each energy is then a single point with a search for lower electronic states, magnetic ones included. The values in optB88-vdW and rev-vdW-DF2 are such single points on r²SCAN+rVV10's structures, and not those methods' own minima or saddles.", "search": "The structures were proposed by the potential PET-MAD (PET-MAD-S 1.6, learned from r²SCAN without spin), with D3(BJ) added. For binding, the whole precursor was dropped on the layer from up to 26 starts, and the lowest were briefly annealed with the layer. A reaction's own start counts as bound too, unless the potential's way in to it has a hump that would hinder it. A lower start behind such a hump is noted, or listed as a reaction if it binds by over 1.8 eV. Each search's energies count from the lowest, in DFT, of a few forms of the layer alone, among them any lower one that it had itself made. These reactions were searched, unless a note says otherwise: the sort that is fastest on the clean face and up to two others, at the roomiest places that the layer leaves, and the likeliest of a few sorts of attack on the inhibitor. For each, the precursor was lowered into the layer from up to 26 starts, held with its bonds half made, and annealed. The lowest structures were climbed to saddles, or scanned along those bonds. Where the top was low, the precursor was also drawn back out by stages, to look for a higher point on its way in. DFT then converged the best path's top and its products, but didn't follow the path between them. A saddle has a negative curvature in DFT along the reacting bonds, and may have soft unstable motions besides. Where none was reached, the top is a structure that springs held, without the springs' energy, which can lie above or below the true saddle. Where the way in has a top too, the values are for the one whose free energy at 500 K is estimated to be higher, and each rate takes whichever is higher by its own method and temperature. A second learned potential also annealed some of the best structures, and its structure is used where DFT found that clearly lower. A lower pose or path, or another reaction altogether, may exist.", "states": "All of these are r²SCAN+rVV10's, unless a key names another method. An atom's number is its place in the cell, and a bonded neighbour is any atom within about 1.3 times the sum of the covalent radii, which at a saddle can be a mere contact. Energies count from the surface before the step, with any arriving gas far away. Atoms' moments are Hirshfeld's. The dipole is the whole cell's, and is positive where its positive end is on top. The room above a site is the mean distance to the inhibitors' nearest heavy atom from points 1.5, 3 and 4.5 Å above it, each counted up to 6 Å. Positions are those of the precursor and the atoms that hold it, with the vacuum along +z.", "rates": "Rates are by transition-state theory, from each named method's energies on r²SCAN+rVV10's structures, with a value for each temperature. The spread is the range of the methods' logarithms. rev-vdW-DF2 and optB88-vdW are close kin, so their agreement shows little. Gases are ideal, with their translation, rigid rotation, symmetry number and spin. Estimated vibrations come from a rule of ours, which turns a gas's rigid motions into soft vibrations and is fitted to calculated ones, so their prefactors are only typical ones. On 919 calculated states, most of them outside that fit, it misses the free energy's thermal part by 12% on average (about 13-fold in a rate at 280 °C), and by far more with bulky ligands, so it's shifted to match a like calculated state where there is one. For a bulky precursor that is bonded or reacting on an insulator's layer, that shift instead comes from fits of ours to how tightly its structure is held, made on about 4,000 calculated states. With each face left out in turn, they miss those states' thermal part by 5% on average (about threefold in a rate at 250 °C). They're less sure in the most crowded states, and at a top that is no saddle. On a conductor's layer the same fits are used, and are less sure, since they were made on insulators. They're corrected there by half of their mean miss on the clean face, for that precursor or else for others. Every site is taken to cover 0.2 nm², to match the calculated one, to ignore its neighbours and to trap each molecule that strikes it while it's empty. Desorption follows from that by detailed balance. “At once” marks a constant over kT/h, about 10¹³ s⁻¹, where this theory fails and no spread is given. A reaction's rate is how fast an unreacted site is converted for good, if that were its only reaction. A product can fall back until its by-product leaves, or until a further step uses it up, which is assumed to take a second. Only the time that a site spends unreacted is counted, so a rate can exceed that step's. An H atom that splits off an arriving molecule on a metal is assumed not to return. The rate includes the wait for a molecule, so it can't exceed the collisions, and methods that all reach that limit may still differ on the barrier. Tunnelling, other conformers and a weakly bound molecule's free gliding are left out, so the spread isn't the whole error. These are single steps on an ideal face, and not rates of growth."}, "known_errors": ["This method's transition states missed our check against measurements: r²SCAN+rVV10 put 18 of 19, mostly of small molecules on silicon and metals, lower against the gas than experiments do, and was off by 0.38 eV on average (76% of their mean size, or 3.7 decades in a rate at 250 °C), and rev-vdW-DF2 by 0.30 eV (59%). A second check judged r²SCAN+rVV10's mean errors by pass marks that we fixed beforehand. Its measurements are mostly of small molecules, and its desorptions mostly of weakly bound ones, near 200 K. The 55 free-energy barriers to desorption from metals were 22% off, mostly too high, which passes, but is no better than guessing one value for all (rev-vdW-DF2 was 30% off, mostly too low, and misses). Without Au and Ag r²SCAN+rVV10's error is 32%, which would miss. The 31 on bare oxides and graphite were 18% off, which passes (rev-vdW-DF2 was 29% off, and misses). The 20 prefactors of desorption were 1.5 decades off, mostly too high, which only just passes, but is no better than guessing one value for all. The 16 free-energy barriers to a first reaction on metals were 26% off, mostly too low, which misses (rev-vdW-DF2 was 26% off, mostly too low, and misses). The 14 free-energy barriers to a layer's decomposition on metals were 51% off, mostly too high, which misses, and is no better than guessing one value for all (rev-vdW-DF2 was 50% off, and misses). The worst was four times too high, in a perfect layer that left its fragments no free site, and 3 more layers gave no value. The 10 chances that a precursor reacts at a collision were 4.2 decades off, too high in 8, which misses, and is no better than guessing one value for all (rev-vdW-DF2 was 4.0 decades off, too high in 8, and misses). About half of those references are our estimates from the dose that saturates a face, whereas the calculation is for its best site. The 12 chances that H₂ or CH₄ reacts at a collision with a metal were 1.6 decades off, too high in 12, which passes (rev-vdW-DF2 was 1.0 decades off, too high in 10, and passes). The 43 full layers' densities were 27% off, which misses. On metals the outcome was right for 42 of 43 molecules that react on heating, and 18 of 27 that leave whole, which misses. Another 5 of its slowest cases hadn't ended. No rate was checked for a precursor of Mo, Ru or Hf, on a native oxide, or for any precursor on a layer.", "The layer is one packing in a small periodic cell, on an ideal slab, and a missing molecule repeats in every cell. A real layer has a range of gaps, and boundaries and dirt, and can spread aside to make room. A co-reactant can also change it, as by hydrolysing a silane's remaining ligands. So these numbers don't say whether a real film grows. No barrier in a layer has been checked against a measurement.", "Forty cases on layers were searched again, from another seed and with twice the effort. In r²SCAN+rVV10, 76 bound states moved by 0.06 eV on average (5% of the binding), and three were lower by 0.2 to 0.9 eV. 126 reactions' tops moved by 0.15 eV (13% of their mean distance from the gas's level): 12 were lower by 0.2 to 1.3 eV, and 14 higher by 0.2 to 1.0. So the fastest rate at 250 °C moved over a hundredfold on 17 of 75 faces. Both searches share their potentials and their rules for sites, and can miss the same path.", "Outside the rates, energies are electronic ones, extrapolated to no smearing, with no zero-point, thermal or entropy terms and no spin–orbit coupling. They hold for this slab and coverage, and the slab's size wasn't varied for this case.", "These are calculated steps on ideal slabs, and no forecast of whether or where a film grows, even where the methods agree. A rule that we built on such steps called 22 of 50 published cases of selective deposition rightly (44%), where always saying “no selectivity” gets 25."], "on_the_full_layer": {"the_layer_alone": {"room_above_the_roomiest_site_Å": 2.6, "work_function_eV": 3.57, "dipole_e_Å": 2.1}, "binding": {"value": {"quantity": "adsorption energy of the whole precursor, which is negative where it binds", "eV": {"r²SCAN+rVV10": -0.78, "optB88-vdW": -0.96, "rev-vdW-DF2": -0.66}, "agreement": "The slab's 3 methods with dispersion agree on the sign, and span 0.30 eV, or 38% of r²SCAN+rVV10's value."}, "held_by": "no bond or hydrogen bond, going by distances", "shortest_distances_Å": {"its H to an inhibitor's H": 2.07}, "height_of_its_Hf_above_the_undisturbed_layer's_highest_heavy_atom_Å": 3.0, "bader_charge_of_the_bound_molecule_e": 0.01}, "reactions": [{"sort": "scission of one of its C–H bonds", "equation": "Hf(NMe₂)₄ → C₈H₂₃HfN₄* + H*, by C–H scission", "outcome": "DFT converged a saddle, which in the learned potential leads from the whole precursor to the products. On the way in between the inhibitors, the potential found no hump that lay above both its own top of the reaction and a level 1.1 eV under the gas.", "doubts": ["Some of these results are doubtful; see the notes after them."], "values": [{"quantity": "energy of the saddle, from the layer and the gas apart", "eV": {"r²SCAN+rVV10": 0.62, "optB88-vdW": 0.53, "rev-vdW-DF2": 0.83}, "agreement": "The slab's 3 methods with dispersion agree on the sign, and span 0.30 eV, or 48% of r²SCAN+rVV10's value."}, {"quantity": "barrier, from the bound precursor to the saddle", "eV": {"r²SCAN+rVV10": 1.41, "optB88-vdW": 1.49, "rev-vdW-DF2": 1.48}, "agreement": "The slab's 3 methods with dispersion span 0.08 eV, or 6% of r²SCAN+rVV10's value."}, {"quantity": "that top less the same reaction's on the clean face, each from its own reactants apart, in its own cell and at its own best site, which needn't be the same one", "eV": {"r²SCAN+rVV10": 4.15, "optB88-vdW": 3.44, "rev-vdW-DF2": 3.59}, "agreement": "The slab's 3 methods with dispersion agree on the sign, and span 0.71 eV, or 17% of r²SCAN+rVV10's value."}, {"quantity": "reaction energy with all the products on the surface, from the layer and the gas apart", "eV": {"r²SCAN+rVV10": 0.27, "optB88-vdW": 0.19, "rev-vdW-DF2": 0.46}, "agreement": "The slab's 3 methods with dispersion agree on the sign, and span 0.27 eV, or 100% of r²SCAN+rVV10's value."}], "states": [{"state": "the reaction's top", "energy_eV": 0.62, "lengths_Å": {"C197–H202": 1.81, "H202–Pt92": 2.98, "C197–Pt88": 3.43}, "height_of_its_Hf_above_the_undisturbed_layer's_highest_heavy_atom_Å": 1.9, "bonded_neighbours_Å": {"Pt88": "H202 1.64, 9 Pt at 2.69 to 3.01", "Pt92": "C119 2.18, C118 2.24, 9 Pt at 2.69 to 2.91", "C197": "H203 1.08, H201 1.08, N196 1.35", "H202": "Pt88 1.64"}, "bader_charges_e": {"Pt88": -0.02, "Pt92": 0.09, "C197": 0.47, "H202": -0.01}, "moments_muB": {"cell": 1.07, "Pt88": 0.11, "Pt92": 0.01, "C197": 0.19, "H202": 0.01}, "work_function_eV": 2.89, "dipole_e_Å": 2.72}, {"state": "the products on the surface", "energy_eV": 0.27, "lengths_Å": {"C197–H202": 2.74, "H202–Pt92": 3.03, "C197–Pt88": 4.21}, "height_of_its_Hf_above_the_undisturbed_layer's_highest_heavy_atom_Å": 2.8, "bonded_neighbours_Å": {"Pt88": "H202 1.54, 9 Pt at 2.71 to 2.90", "Pt92": "C119 2.18, C118 2.21, 9 Pt at 2.71 to 2.92", "C197": "H201 1.08, H203 1.09, N196 1.33", "H202": "Pt88 1.54"}, "bader_charges_e": {"Pt88": 0.0, "Pt92": 0.09, "C197": 0.52, "H202": -0.04}, "moments_muB": {"cell": -0.54, "Pt88": 0.0, "Pt92": 0.0, "C197": -0.29, "H202": 0.0}, "work_function_eV": 2.51, "dipole_e_Å": 3.07}], "positions_Å": {"the reaction's top": "Pt88 8.28 1.58 13.07; Pt92 9.65 -0.73 12.88; Hf176 9.77 0.06 18.86; C177 9.35 -2.86 18.84; N178 10.39 -1.86 18.99; C179 11.67 -2.48 19.25; H180 9.58 -3.57 18.03; H181 8.39 -2.39 18.58; H182 9.20 -3.43 19.76; H183 11.95 -3.17 18.43; H184 12.46 -1.74 19.33; H185 11.65 -3.07 20.18; C186 8.03 1.62 20.71; N187 8.52 0.28 20.44; C188 7.97 -0.69 21.35; H189 8.31 1.96 21.71; H190 6.93 1.67 20.63; H191 8.44 2.34 19.99; H192 8.36 -1.69 21.14; H193 8.21 -0.45 22.40; H194 6.87 -0.74 21.28; C195 6.97 -0.05 17.51; N196 8.34 0.43 17.33; C197 8.51 1.47 16.49; H198 6.67 -0.65 16.65; H199 6.90 -0.66 18.41; H200 6.27 0.78 17.60; H201 9.51 1.86 16.38; H202 8.42 1.30 14.68; H203 7.69 2.16 16.34; C204 12.24 1.24 19.95; N205 11.12 1.55 19.09; C206 11.08 2.95 18.74; H207 12.19 0.20 20.30; H208 12.26 1.88 20.84; H209 13.21 1.36 19.43; H210 10.21 3.18 18.12; H211 11.97 3.26 18.16; H212 11.03 3.59 19.63"}, "notes_on_the_results": {"doubts": ["Its product has a HfC₈H₂₃N₄ with no bond to the face or the layer. Whether that would stay wasn't calculated."]}}, {"sort": "scission of its Hf–NMe₂ bond", "equation": "Hf(NMe₂)₄ → Hf(NMe₂)₃* + NMe₂*"}], "not_searched": ["No attack on the inhibitor was searched, since none of the usual sorts suits it and this precursor."], "rates": {"celsius": [150, 250, 350], "gas_pressure_Pa": 10, "log10_collisions_with_a_site_per_second": [4.1, 4.1, 4.0], "the_whole_molecule": {"vibrations": "estimated", "entropy_of_adsorption_J_per_mol_K_at_250_C_and_1_bar": -215, "desorption": {"log10_prefactor_per_second_at_250_C": 19.1, "arrhenius_activation_energy_eV_at_250_C": {"r²SCAN+rVV10": 0.67, "optB88-vdW": 0.84}, "log10_rate_constant_per_second": {"r²SCAN+rVV10": [11.1, 12.6, "at once"], "rev-vdW-DF2": [12.6, "at once", "at once"], "optB88-vdW": [9.0, 11.0, 12.3], "spread": [3.6, null, null]}}, "log10_share_of_sites_taken_if_it_did_not_react": {"r²SCAN+rVV10": [-6.9, -8.5, -9.6], "rev-vdW-DF2": [-8.5, -9.8, -10.6], "optB88-vdW": [-4.9, -6.9, -8.2], "spread": [3.6, 2.9, 2.4]}}, "reactions": [{"equation": "Hf(NMe₂)₄ → C₈H₂₃HfN₄* + H*, by C–H scission", "note": "By r²SCAN+rVV10 at 150 °C its H could return within a second, so its rate holds only if that H is carried off.", "vibrations": "estimated", "over_its_transition_state_from_the_bound_molecule": {"log10_prefactor_per_second_at_250_C": 11.2, "arrhenius_activation_energy_eV_at_250_C": {"r²SCAN+rVV10": 1.26, "rev-vdW-DF2": 1.34, "optB88-vdW": 1.34}, "log10_rate_constant_per_second": {"r²SCAN+rVV10": [-3.8, -1.0, 1.0], "rev-vdW-DF2": [-4.7, -1.7, 0.4], "optB88-vdW": [-4.8, -1.7, 0.3], "spread": [1.0, 0.7, 0.7]}}, "log10_reverse_rate_constant_per_second": {"r²SCAN+rVV10": [7.0, 7.9, 8.5], "rev-vdW-DF2": [7.0, 7.9, 8.5], "optB88-vdW": [7.3, 8.1, 8.7], "spread": [0.3, 0.2, 0.2]}, "log10_chance_that_a_colliding_molecule_reacts_before_it_leaves": {"r²SCAN+rVV10": [-14.9, -13.6, -12.7], "rev-vdW-DF2": [-17.3, -15.6, -14.3], "optB88-vdW": [-13.8, -12.7, -11.9], "spread": [3.5, 2.9, 2.4]}, "log10_rate_per_site_per_second_if_it_were_the_only_reaction": {"r²SCAN+rVV10": [-10.8, -9.5, -8.6], "rev-vdW-DF2": [-13.2, -11.5, -10.3], "optB88-vdW": [-9.7, -8.6, -7.9], "spread": [3.5, 2.9, 2.4]}}, {"equation": "Hf(NMe₂)₄ → Hf(NMe₂)₃* + NMe₂*"}]}}, "on_the_layer_with_one_molecule_missing": {"the_layer_alone": {"room_above_the_roomiest_site_Å": 3.1, "work_function_eV": 3.82, "dipole_e_Å": 1.85}, "binding": {"value": {"quantity": "adsorption energy of the whole precursor, which is negative where it binds", "eV": {"r²SCAN+rVV10": -1.14, "optB88-vdW": -1.24, "rev-vdW-DF2": -0.9}, "agreement": "The slab's 3 methods with dispersion agree on the sign, and span 0.34 eV, or 30% of r²SCAN+rVV10's value."}, "held_by": "no bond or hydrogen bond, going by distances", "shortest_distances_Å": {"its H to the face's Pt": 2.88}, "height_of_its_Hf_above_the_undisturbed_layer's_highest_heavy_atom_Å": 1.6, "bader_charge_of_the_bound_molecule_e": 0.02}, "reactions": [{"sort": "scission of one of its C–H bonds", "equation": "Hf(NMe₂)₄ → C₈H₂₃HfN₄* + H*, by C–H scission", "outcome": "DFT converged a saddle, which in the learned potential leads from the whole precursor to the products. On the way in between the inhibitors, the potential found no hump that lay above both its own top of the reaction and a level 1.1 eV under the gas.", "values": [{"quantity": "energy of the saddle, from the layer and the gas apart", "eV": {"r²SCAN+rVV10": -0.63, "optB88-vdW": -0.64, "rev-vdW-DF2": -0.36}, "agreement": "The slab's 3 methods with dispersion agree on the sign, and span 0.28 eV, or 44% of r²SCAN+rVV10's value."}, {"quantity": "barrier, from the bound precursor to the saddle", "eV": {"r²SCAN+rVV10": 0.52, "optB88-vdW": 0.6, "rev-vdW-DF2": 0.54}, "agreement": "The slab's 3 methods with dispersion span 0.08 eV, or 15% of r²SCAN+rVV10's value."}, {"quantity": "that top less the same reaction's on the clean face, each from its own reactants apart, in its own cell and at its own best site, which needn't be the same one", "eV": {"r²SCAN+rVV10": 2.9, "optB88-vdW": 2.27, "rev-vdW-DF2": 2.41}, "agreement": "The slab's 3 methods with dispersion agree on the sign, and span 0.63 eV, or 22% of r²SCAN+rVV10's value."}, {"quantity": "reaction energy with all the products on the surface, from the layer and the gas apart", "eV": {"r²SCAN+rVV10": -1.23, "optB88-vdW": -1.06, "rev-vdW-DF2": -0.81}, "agreement": "The slab's 3 methods with dispersion agree on the sign, and span 0.42 eV, or 34% of r²SCAN+rVV10's value."}], "states": [{"state": "the reaction's top", "energy_eV": -0.63, "lengths_Å": {"C162–H165": 1.82, "H165–Pt84": 1.6, "C162–Pt83": 3.33}, "height_of_its_Hf_above_the_undisturbed_layer's_highest_heavy_atom_Å": 1.3, "bonded_neighbours_Å": {"Pt83": "9 Pt at 2.72 to 2.81", "Pt84": "H165 1.60, 9 Pt at 2.72 to 2.91", "C162": "H167 1.09, H166 1.10, N163 1.31", "H165": "Pt84 1.60"}, "bader_charges_e": {"Pt83": -0.1, "Pt84": -0.03, "C162": 0.6, "H165": -0.04}, "work_function_eV": 2.94, "dipole_e_Å": 2.67}, {"state": "the products on the surface", "energy_eV": -1.23, "lengths_Å": {"C162–H165": 4.43, "H165–Pt84": 1.85, "C162–Pt83": 2.14}, "height_of_its_Hf_above_the_undisturbed_layer's_highest_heavy_atom_Å": 0.8, "bonded_neighbours_Å": {"Pt83": "C162 2.14, 9 Pt at 2.68 to 3.02", "Pt84": "H165 1.85, 9 Pt at 2.68 to 2.84", "C162": "H166 1.09, H167 1.09, N163 1.39, Pt83 2.14", "H165": "Pt85 1.81, Pt84 1.85, Pt81 1.86"}, "bader_charges_e": {"Pt83": 0.05, "Pt84": -0.02, "C162": 0.41, "H165": -0.07}, "work_function_eV": 3.44, "dipole_e_Å": 2.21}], "positions_Å": {"the reaction's top": "Pt83 5.48 1.62 12.74; Pt84 6.83 4.02 12.91; Hf161 7.80 3.45 18.21; C162 6.10 2.73 15.81; N163 7.12 2.28 16.51; C164 7.71 1.02 16.08; H165 6.69 3.84 14.49; H166 5.60 2.10 15.08; H167 5.58 3.62 16.17; H168 6.93 0.29 15.84; H169 8.36 0.63 16.86; H170 8.29 1.17 15.15; C171 9.56 6.09 18.62; N172 8.53 5.30 17.99; C173 7.79 6.04 16.98; H174 9.13 6.93 19.17; H175 10.13 5.47 19.32; H176 10.26 6.50 17.88; H177 6.96 5.45 16.57; H178 8.41 6.31 16.11; H179 7.36 6.96 17.39; C180 5.28 2.49 19.33; N181 6.04 3.71 19.14; C182 5.30 4.89 19.51; H183 5.87 1.61 19.06; H184 4.38 2.47 18.70; H185 4.97 2.36 20.38; H186 5.90 5.78 19.34; H187 4.38 4.98 18.92; H188 5.01 4.87 20.57; C189 8.92 1.68 20.64; N190 9.01 2.32 19.35; C191 10.27 2.08 18.67; H192 7.96 1.88 21.10; H193 9.04 0.59 20.55; H194 9.71 2.03 21.32; H195 10.29 2.57 17.68; H196 11.13 2.47 19.24; H197 10.44 1.01 18.50"}}, {"sort": "scission of its Hf–NMe₂ bond", "equation": "Hf(NMe₂)₄ → Hf(NMe₂)₃* + NMe₂*", "outcome": "DFT converged a saddle. On the way in between the inhibitors, the potential found no hump that lay above both its own top of the reaction and a level 1.1 eV under the gas.", "doubts": ["Some of these results are doubtful; see the notes after them."], "values": [{"quantity": "energy of the saddle, from the layer and the gas apart", "eV": {"r²SCAN+rVV10": 0.52, "optB88-vdW": 0.58, "rev-vdW-DF2": 0.98}, "agreement": "The slab's 3 methods with dispersion agree on the sign, and span 0.46 eV, or 88% of r²SCAN+rVV10's value."}, {"quantity": "barrier, from the bound precursor to the saddle", "eV": {"r²SCAN+rVV10": 1.66, "optB88-vdW": 1.82, "rev-vdW-DF2": 1.88}, "agreement": "The slab's 3 methods with dispersion span 0.22 eV, or 13% of r²SCAN+rVV10's value."}, {"quantity": "that top less the same reaction's on the clean face, each from its own reactants apart, in its own cell and at its own best site, which needn't be the same one", "eV": {"r²SCAN+rVV10": 3.9, "optB88-vdW": 3.25, "rev-vdW-DF2": 3.54}, "agreement": "The slab's 3 methods with dispersion agree on the sign, and span 0.65 eV, or 17% of r²SCAN+rVV10's value."}, {"quantity": "reaction energy with all the products on the surface, from the layer and the gas apart", "eV": {"r²SCAN+rVV10": 0.38, "optB88-vdW": 0.44, "rev-vdW-DF2": 0.84}, "agreement": "The slab's 3 methods with dispersion agree on the sign, and span 0.46 eV, or 121% of r²SCAN+rVV10's value."}], "states": [{"state": "the reaction's top", "energy_eV": 0.52, "lengths_Å": {"Hf161–N163": 2.89, "Hf161–Pt84": 2.73, "N163–Pt84": 2.48}, "height_of_its_Hf_above_the_undisturbed_layer's_highest_heavy_atom_Å": -0.4, "bonded_neighbours_Å": {"Pt84": "Pt85 2.69, Pt81 2.77, Pt80 2.79, Pt89 2.79, Pt83 2.88, Hf161 2.73", "Hf161": "N181 2.03, N190 2.05, N172 2.07, Pt84 2.73", "N163": "C162 1.46, C164 1.47, Pt83 2.10"}, "bader_charges_e": {"Pt84": -0.27, "Hf161": 2.36, "N163": -1.0}, "work_function_eV": 3.52, "dipole_e_Å": 2.14}, {"state": "the products on the surface", "energy_eV": 0.38, "lengths_Å": {"Hf161–N163": 3.22, "Hf161–Pt84": 2.72, "N163–Pt84": 2.16}, "height_of_its_Hf_above_the_undisturbed_layer's_highest_heavy_atom_Å": -0.3, "bonded_neighbours_Å": {"Pt84": "N163 2.16, Hf161 2.72, Pt85 2.73, Pt81 2.81, Pt80 2.81, Pt89 2.84, Pt83 3.01", "Hf161": "N181 2.02, N190 2.04, N172 2.07, Pt84 2.72", "N163": "C162 1.46, C164 1.47, Pt83 2.08, Pt84 2.16"}, "bader_charges_e": {"Pt84": -0.22, "Hf161": 2.33, "N163": -0.95}, "work_function_eV": 3.41, "dipole_e_Å": 2.24}], "notes_on_the_results": {"doubts": ["Its saddle wasn't followed down to the reactants and the products."]}}], "not_searched": ["No attack on the inhibitor was searched, since none of the usual sorts suits it and this precursor."], "rates": {"celsius": [150, 250, 350], "gas_pressure_Pa": 10, "log10_collisions_with_a_site_per_second": [4.1, 4.1, 4.0], "the_whole_molecule": {"vibrations": "estimated", "entropy_of_adsorption_J_per_mol_K_at_250_C_and_1_bar": -215, "desorption": {"log10_prefactor_per_second_at_250_C": 19.1, "arrhenius_activation_energy_eV_at_250_C": {"r²SCAN+rVV10": 1.03, "rev-vdW-DF2": 0.78, "optB88-vdW": 1.12}, "log10_rate_constant_per_second": {"r²SCAN+rVV10": [6.8, 9.2, 10.7], "rev-vdW-DF2": [9.7, 11.5, 12.7], "optB88-vdW": [5.7, 8.3, 10.0], "spread": [4.0, 3.2, 2.7]}}, "log10_share_of_sites_taken_if_it_did_not_react": {"r²SCAN+rVV10": [-2.7, -5.1, -6.7], "rev-vdW-DF2": [-5.6, -7.5, -8.7], "optB88-vdW": [-1.6, -4.2, -5.9], "spread": [4.0, 3.3, 2.8]}}, "reactions": [{"equation": "Hf(NMe₂)₄ → C₈H₂₃HfN₄* + H*, by C–H scission", "note": "By r²SCAN+rVV10 at 150 °C its H could return within a second, so its rate holds only if that H is carried off.", "vibrations": "estimated", "over_its_transition_state_from_the_bound_molecule": {"log10_prefactor_per_second_at_250_C": 12.2, "arrhenius_activation_energy_eV_at_250_C": {"r²SCAN+rVV10": 0.37, "rev-vdW-DF2": 0.4, "optB88-vdW": 0.45}, "log10_rate_constant_per_second": {"r²SCAN+rVV10": [7.7, 8.6, 9.1], "rev-vdW-DF2": [7.4, 8.3, 8.9], "optB88-vdW": [6.8, 7.8, 8.5], "spread": [0.9, 0.8, 0.6]}}, "log10_reverse_rate_constant_per_second": {"r²SCAN+rVV10": [6.5, 8.0, 9.0], "rev-vdW-DF2": [8.4, 9.5, 10.2], "optB88-vdW": [8.7, 9.7, 10.5], "spread": [2.2, 1.7, 1.5]}, "log10_chance_that_a_colliding_molecule_reacts_before_it_leaves": {"r²SCAN+rVV10": [0.0, -0.7, -1.6], "rev-vdW-DF2": [-2.3, -3.2, -3.8], "optB88-vdW": [0.0, -0.6, -1.5], "spread": [2.3, 2.6, 2.3]}, "log10_rate_per_site_per_second_if_it_were_the_only_reaction": {"r²SCAN+rVV10": [4.1, 3.4, 2.4], "rev-vdW-DF2": [1.8, 0.9, 0.3], "optB88-vdW": [4.1, 3.5, 2.5], "spread": [2.3, 2.6, 2.2]}}, {"equation": "Hf(NMe₂)₄ → Hf(NMe₂)₃* + NMe₂*", "note": "By r²SCAN+rVV10 at 150 °C its product mostly falls back, so its rate rests on the assumed further step, and would be higher if that is quicker, as when its parts move apart on the metal or one of them desorbs.", "vibrations": "estimated", "over_its_transition_state_from_the_bound_molecule": {"log10_prefactor_per_second_at_250_C": 8.0, "log10_rate_constant_per_second": {"r²SCAN+rVV10": [-11.3, -7.6, -5.1], "rev-vdW-DF2": [-13.8, -9.7, -6.8], "optB88-vdW": [-13.2, -9.1, -6.4], "spread": [2.5, 2.1, 1.7]}}, "log10_rate_per_site_per_second_if_it_were_the_only_reaction": {"r²SCAN+rVV10": [-24.3, -23.5, -22.9], "rev-vdW-DF2": [-29.9, -28.0, -26.7], "optB88-vdW": [-25.1, -24.1, -23.4], "spread": [5.6, 4.5, 3.8]}}]}}, "run_times": ["annealing of the layer with the learned potential PET-MAD and D3(BJ), 2 runs (160 to 175 atoms): 310 to 560 s each on 16 vCPUs (Intel Xeon).", "search for the precursor's poses on the layer with the learned potential PET-MAD and D3(BJ), 2 runs (197 to 212 atoms): 805 to 852 s each on 16 vCPUs (Intel Xeon).", "search for the precursor's reaction in the layer with the learned potential PET-MAD and D3(BJ), 4 runs (197 to 212 atoms): 2,632 to 5,458 s each on 16 vCPUs (AMD EPYC, Intel Xeon).", "r²SCAN+rVV10 relaxation of a molecule in the DFT code, with the learned potential PET-MAD choosing the steps (37 atoms): 141 s on 16 vCPUs (AMD EPYC).", "r²SCAN+rVV10 single point of a molecule in the DFT code, with a search for lower electronic states (37 atoms): 52 s on 16 vCPUs (AMD EPYC).", "r²SCAN+rVV10 relaxation, with the learned potential PET-MAD choosing the steps, 16 runs (160 to 212 atoms): 167 to 2,049 s each on 16 vCPUs (AMD EPYC, Intel Xeon).", "anneals by molecular dynamics, and relaxations with a learned potential, and not DFT, 8 runs (197 to 212 atoms): 128 to 196 s each on one shared H100.", "a run of the DFT code that needed more memory, 9 runs (197 to 212 atoms): 1,042 to 3,100 s each on 16 vCPUs (AMD EPYC, Intel Xeon).", "r²SCAN+rVV10 single point, with a search for lower electronic states, 11 runs (197 to 212 atoms): 1,289 to 6,752 s each on 32 vCPUs (AMD EPYC, Intel Xeon).", "r²SCAN+rVV10 single point, with a search for lower electronic states, 2 runs (160 to 175 atoms): 2,300 to 3,762 s each on 16 vCPUs (AMD EPYC, Intel Xeon).", "r²SCAN+rVV10 search for a saddle in the DFT code, with the learned potential PET-MAD choosing the steps, 6 runs (197 to 212 atoms): 664 to 2,262 s each on 16 vCPUs (AMD EPYC, Intel Xeon).", "r²SCAN+rVV10 search for a saddle in the DFT code, with the learned potential PET-MAD choosing the steps (212 atoms): 907 s on 32 vCPUs (AMD EPYC).", "r²SCAN+rVV10 relaxation, with the learned potential PET-MAD choosing the steps (212 atoms): 926 s on 32 vCPUs (AMD EPYC).", "r²SCAN+rVV10 held relaxation, with the learned potential PET-MAD choosing the steps (212 atoms): 1,878 s on 16 vCPUs (Intel Xeon).", "rev-vdW-DF2 single point, with a search for lower electronic states, 9 runs (160 to 212 atoms): 1,268 to 1,962 s each on 16 vCPUs (AMD EPYC, Intel Xeon).", "optB88-vdW single point, with a search for lower electronic states, 9 runs (160 to 212 atoms): 1,268 to 2,171 s each on 16 vCPUs (AMD EPYC, Intel Xeon).", "rev-vdW-DF2 single point of a molecule in the DFT code, with a search for lower electronic states (37 atoms): 38 s on 16 vCPUs (AMD EPYC).", "optB88-vdW single point of a molecule in the DFT code, with a search for lower electronic states (37 atoms): 36 s on 16 vCPUs (AMD EPYC).", "rev-vdW-DF2 single point, with a search for lower electronic states, 2 runs (212 atoms): 443 to 566 s each on 32 vCPUs (AMD EPYC).", "optB88-vdW single point, with a search for lower electronic states, 2 runs (212 atoms): 609 to 1,728 s each on 32 vCPUs (AMD EPYC, Intel Xeon)."]}